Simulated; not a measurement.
{"formula": "Sb8Se3S9", "space_group": "P-1", "property": "core-level shift in X-ray photoemission", "of": {"line": "Sb 3d", "reference": "antimony, in space group 166"}, "method": {"name": "r²SCAN without spin–orbit coupling, with a core electron taken out of one atom in a supercell of 80 atoms, and the valence electrons relaxed (ΔSCF). Our own script subtracts the reference crystal's result", "program": "VASP 6.6.1, with our DFT code and pydefect 0.10.1 for a charged supercell's images", "known_error": "In our tests on 31 lines of mostly covalent crystals with a gap and no oxygen or halogen, it missed the measured shifts by 0.3 eV on average, usually too high, and by about 0.9 in diamond, AlN and ZnS, while in ionic oxides most shifts were about 1 eV too high."}, "notes": ["The hole leaves the supercell charged. The screening part includes a correction of +0.14 eV for its periodic images, with the electrons' permittivity of 8.4 to 14.5 that our DFT code gives in r²SCAN.", "Counted from the valence band's top, as the known error's measurements of such crystals are too, a shift tells as much of that top as of the atom's charge. Counted from the Fermi level, as most spectra are, the line would lie higher by up to that top's real distance from the conduction band. The top is r²SCAN's, whose error differs between kinds of state, so a small shift between two crystals with unlike tops may be the functional's.", "The sites of Sb are numbered as the structure lists them, and a value without a site is the mean over its atoms.", "A positive shift is a higher binding energy than the reference's. The initial-state part is from the level's depth in the ground state, and the screening part is positive where the hole is screened less well than in the reference. Satellites, vibrations and surfaces are left out.", "The level's depth is from the crystal's own cell, and the screening part from two runs of the supercell with the same settings, with the hole and without. There the hole's atom is a species of its own, and the others may have softer PAW files.", "The reference was calculated at its measured structure.", "The remaining notes are on the crystal's structure and ground state.", "The gap in r²SCAN+rVV10 is typically 20 to 30% too narrow, by our tests."], "structure": {"cell": {"a": 7.746, "b": 11.295, "c": 12.222, "alpha": 90.31, "beta": 108.35, "gamma": 90}, "sites": [["Sb", "2i", 0.0511, 0.4671, 0.3536], ["Sb", "2i", 0.113, 0.3342, 0.9701], ["Sb", "2i", 0.1396, 0.8228, 0.5312], ["Sb", "2i", 0.2049, 0.96, 0.1508], ["Sb", "2i", 0.3083, 0.0334, 0.8532], ["Sb", "2i", 0.3606, 0.168, 0.473], ["Sb", "2i", 0.3928, 0.6721, 0.0293], ["Sb", "2i", 0.4448, 0.5336, 0.6462], ["Se", "2i", 0.0186, 0.1958, 0.7832], ["Se", "2i", 0.0961, 0.8691, 0.944], ["Se", "2i", 0.2711, 0.3048, 0.2863], ["S", "2i", 0.0633, 0.0613, 0.3783], ["S", "2i", 0.1461, 0.3757, 0.5458], ["S", "2i", 0.187, 0.5591, 0.1204], ["S", "2i", 0.2284, 0.6893, 0.7044], ["S", "2i", 0.3143, 0.4431, 0.8739], ["S", "2i", 0.3492, 0.6203, 0.4515], ["S", "2i", 0.3983, 0.1231, 0.0468], ["S", "2i", 0.4345, 0.9414, 0.6212], ["S", "2i", 0.4776, 0.8063, 0.2051]], "relaxed_in": "r²SCAN+rVV10", "starting_structure": "an ordered model of a disordered alloy, made by putting other elements into a structure from the Materials Project or the Crystallography Open Database and relaxing it with the learned potential PET-OMat"}, "values": {"binding_energy_from_the_valence_band_top_eV": 528.56, "binding_energy_shift_eV": 0.36, "initial_state_part_eV": -0.34, "screening_part_eV": 0.7, "binding_energy_from_the_valence_band_top_by_site_eV": {"Sb1": 528.55, "Sb2": 528.56, "Sb3": 528.65, "Sb4": 528.46, "Sb5": 528.5, "Sb6": 528.61, "Sb7": 528.62, "Sb8": 528.54}, "binding_energy_shift_by_site_eV": {"Sb1": 0.35, "Sb2": 0.36, "Sb3": 0.45, "Sb4": 0.26, "Sb5": 0.3, "Sb6": 0.41, "Sb7": 0.42, "Sb8": 0.34}, "initial_state_part_by_site_eV": {"Sb1": -0.37, "Sb2": -0.33, "Sb3": -0.28, "Sb4": -0.4, "Sb5": -0.39, "Sb6": -0.3, "Sb7": -0.3, "Sb8": -0.38}, "screening_part_by_site_eV": {"Sb1": 0.72, "Sb2": 0.69, "Sb3": 0.73, "Sb4": 0.66, "Sb5": 0.69, "Sb6": 0.71, "Sb7": 0.72, "Sb8": 0.72}, "counted_from": "the valence band's top", "reference_counted_from": "the Fermi level"}, "ground_state": {"method": "r²SCAN+rVV10", "program": "our DFT code", "energy_above_hull_meV_per_atom": 4, "magnetic_order": "none"}, "run_times": {"this_property": ["Our DFT code, r²SCAN DFPT permittivity and Born charges with their ground state (40 atoms, 24 k-points, further k-points of its own for the field's response): 9.4 min on 16 vCPUs (AMD EPYC).", "pydefect, image-charge correction: 2 s on 4 vCPUs (AMD EPYC).", "Its runs, timed or not, include those on its reference."]}}